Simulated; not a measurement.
{"formula": "ZnCr2SnO6", "space_group": "R3", "property": "infrared spectrum", "method": {"name": "r²SCAN+U (U = 1 eV on Cr), from the harmonic vibrations at Γ and the Born charges, with those charges from Berry phases, and with the electronic permittivity in HSE06", "program": "dft", "known_error": "In our tests of r²SCAN on 200 measured infrared and Raman lines of 41 crystals, half of the frequencies were within 1.6% and nine in ten within 7%, soft ones worst, but no intensity was compared with a measurement; none of those tests was on a magnet."}, "notes": ["In our tests HSE06's electronic permittivity was 5% below the measured one in MnO, and 7 to 25% below PBEsol+U's in four oxides.", "By symmetry, the optical modes are 9A + 9E, seen in both Raman and infrared spectra.", "Only a few kinds of bond are examined in naming a mode's motion, so it may also stretch others.", "The lines are at their harmonic, transverse frequencies. Stability away from Γ wasn't calculated. Intensities are areas, averaged over directions and for a mole of the formula as it's written. A relative one has the largest as 100. Brackets give the direction of the field that is absorbed. Only the main shares of the kinetic energy are given.", "The values leave out spin–orbit coupling.", "The remaining notes are on the crystal's structure and ground state.", "In our tests on oxides, the gap in r²SCAN with a U missed measured ones by 0.5 eV on average, and was about as often too wide as too narrow.", "r²SCAN+U can choose the wrong magnetic order, or give one to a crystal that really has none."], "values": {"infrared_active_lines": 18, "strongest_line_cm-1": 496, "its_intensity_km_per_mol": 2583, "total_intensity_km_per_mol": 7574, "highest_polar_longitudinal_frequency_cm-1": 714, "lines": [{"frequency_cm-1": 135, "symmetry": "A (∥ c)", "relative_intensity": 3, "raman_active": true, "kinetic_energy": "Zn 77%"}, {"frequency_cm-1": 191, "symmetry": "E (⊥ c)", "relative_intensity": 2, "raman_active": true, "kinetic_energy": "Zn 71%, Sn 18%"}, {"frequency_cm-1": 209, "symmetry": "A (∥ c)", "relative_intensity": 7, "raman_active": true, "kinetic_energy": "Sn 43%, Cr 37%, O 17%"}, {"frequency_cm-1": 249, "symmetry": "E (⊥ c)", "relative_intensity": 8, "raman_active": true, "kinetic_energy": "Cr 36%, Sn 35%, O 24%"}, {"frequency_cm-1": 297, "symmetry": "E (⊥ c)", "relative_intensity": 0, "raman_active": true, "kinetic_energy": "O 77%, Cr 18%"}, {"frequency_cm-1": 351, "symmetry": "A (∥ c)", "relative_intensity": 24, "raman_active": true, "kinetic_energy": "O 58%, Cr 41%"}, {"frequency_cm-1": 353, "symmetry": "E (⊥ c)", "relative_intensity": 7, "raman_active": true, "kinetic_energy": "Cr 74%, O 17%"}, {"frequency_cm-1": 383, "symmetry": "A (∥ c)", "relative_intensity": 2, "raman_active": true, "kinetic_energy": "Cr 66%, O 21%"}, {"frequency_cm-1": 394, "symmetry": "E (⊥ c)", "relative_intensity": 9, "raman_active": true, "kinetic_energy": "O 83%, Cr 16%"}, {"frequency_cm-1": 433, "symmetry": "A (∥ c)", "relative_intensity": 3, "raman_active": true, "kinetic_energy": "O 92%"}, {"frequency_cm-1": 475, "symmetry": "E (⊥ c)", "relative_intensity": 43, "raman_active": true, "kinetic_energy": "O 90%", "motion": "stretches Cr–O"}, {"frequency_cm-1": 492, "symmetry": "A (∥ c)", "relative_intensity": 60, "raman_active": true, "kinetic_energy": "O 87%", "motion": "stretches Cr–O"}, {"frequency_cm-1": 496, "symmetry": "E (⊥ c)", "relative_intensity": 100, "raman_active": true, "kinetic_energy": "O 83%", "motion": "stretches Cr–O"}, {"frequency_cm-1": 537, "symmetry": "A (∥ c)", "relative_intensity": 0, "raman_active": true, "kinetic_energy": "O 97%"}, {"frequency_cm-1": 551, "symmetry": "E (⊥ c)", "relative_intensity": 10, "raman_active": true, "kinetic_energy": "O 96%", "motion": "stretches Cr–O"}, {"frequency_cm-1": 605, "symmetry": "A (∥ c)", "relative_intensity": 1, "raman_active": true, "kinetic_energy": "O 100%"}, {"frequency_cm-1": 625, "symmetry": "E (⊥ c)", "relative_intensity": 12, "raman_active": true, "kinetic_energy": "O 95%", "motion": "stretches Cr–O"}, {"frequency_cm-1": 660, "symmetry": "A (∥ c)", "relative_intensity": 1, "raman_active": true, "kinetic_energy": "O 100%", "motion": "stretches Cr–O"}]}, "structure": {"cell": {"a": 5.142, "c": 13.744}, "sites": [["Zn", "3a", 0, 0, 0], ["Cr", "3a", 0, 0, 0.2149], ["Cr", "3a", 0, 0, 0.7165], ["Sn", "3a", 0, 0, 0.5111], ["O", "9b", 0.0388, 0.6853, 0.7877], ["O", "9b", 0.047, 0.3574, 0.2858]], "relaxed_in": "r²SCAN+U (U = 1 eV on Cr)", "starting_structure": "a calculated one from the Alexandria database"}, "ground_state": {"method": "r²SCAN+U", "program": "dft", "energy_above_hull_meV_per_atom": 104, "magnetic_order": "ferromagnetic"}, "notes_on_the_results": {"notes": ["The Born charges, as means over directions and each element's atoms, are 2.41 for Zn, 3.27 for Cr, 4.05 for Sn and −2.17 for O. A line's dipole needn't follow from the mean Born charges, since their principal values run from −3.10 to −1.35 for O."]}, "run_times": {"this_property": ["r²SCAN+U finite-difference Γ-point phonons with their ground state (10 atoms, 162 k-points, spin-polarised): 59 s on 16 vCPUs (AMD EPYC).", "r²SCAN+U single point with Berry-phase polarisation (10 atoms, 6×6×6 k-mesh, spin-polarised): 31 s on 4 vCPUs (Intel Xeon).", "r²SCAN+U single point with Berry-phase polarisation, 20 runs (10 atoms, 6×6×6 k-mesh, spin-polarised): 7 to 29 s each on 16 vCPUs, summing to 5.2 min.", "HSE06 single point (10 atoms, 50 k-points, spin-polarised): 29 s on 16 vCPUs (Intel Xeon).", "HSE06 DFPT permittivity and Born charges with their ground state (10 atoms, 50 k-points, further k-points of its own for the field's response, spin-polarised): 2.4 min on 16 vCPUs (Intel Xeon).", "Together these used 2.4 vCPU-hours."]}}